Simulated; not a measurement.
{"formula": "CaP", "space_group": "P-62m", "property": "self-trapping of a carrier as a small polaron", "of": {"carrier": "hole"}, "method": {"name": "r²SCAN supercell at one k-point, searched from several distortions in PBEsol, with the carrier's self-interaction avoided by taking its energy from an orbital of the distorted, neutral cell and its forces from a run with a twentieth of it", "program": "VASP 6.6.1, with our DFT code for the permittivities", "known_error": "In 34 cases in oxides and halides, of which only three were free holes, it agreed with measurement on whether a carrier traps itself."}, "values": {"trapping_energy_eV": 0.0}, "structure": {"cell": {"a": 7.638, "c": 5.724}, "sites": [["Ca", "3f", 0.3083, 0, 0], ["Ca", "3g", 0.6428, 0, 0.5], ["P", "2e", 0, 0, 0.3042], ["P", "4h", "1/3", "2/3", 0.2007]], "relaxed_in": "r²SCAN", "starting_structure": "a calculated one from the Materials Project"}, "ground_state": {"method": "r²SCAN", "program": "our DFT code", "energy_above_hull_meV_per_atom": 0, "magnetic_order": "none"}, "notes_on_the_results": {"notes": ["The supercell has 48 atoms, and its images lie 9.5 Å apart. In that cell, at one mean-value k-point, away from Γ, VASP relaxed seven starting distortions with PBEsol, and then with r²SCAN the two lowest that stayed localised and the likeliest that didn't. In r²SCAN, at that k-point, the undistorted cell's highest filled orbital is 73% on P and 27% on Ca, counting only what lies within spheres about the atoms.", "No self-trapped hole was found. PBEsol kept the hole on and around one P (one with 6 Ca and 1 P neighbours), but in r²SCAN it spread too far to count as localised. So the trapping energy is given as 0. A large polaron, wider than the cell, isn't ruled out.", "A starting distortion around a single atom was calculated for P and Ca. A lower state may have been missed, since the starting structures covered one of the two sites of Ca.", "The remaining notes are on the crystal's structure and ground state.", "At its size, the gap in r²SCAN is typically 20 to 40% too narrow, by our tests, and can be under half the real one."]}, "run_times": {"this_property": ["Our DFT code, r²SCAN single point (12 atoms, 36 k-points): 12 s on 4 vCPUs (Intel Xeon).", "Our DFT code, r²SCAN DFPT Γ-point phonons, permittivity and Born charges with their ground state (12 atoms, 96 k-points, 288-point k-mesh for the density and further k-points of its own for the field's response): 81 s on 16 vCPUs (AMD EPYC).", "pydefect, finite-size charge corrections, 6 runs: 2 to 5 s each on 4 vCPUs (AMD EPYC), summing to 19 s."]}}